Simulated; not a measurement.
{"material": "amorphous Si₇₁Al₂₉ oxynitride with 31% N", "family": "silicate glasses and oxynitrides", "design": {"base": "Si", "second": "Al", "second_percent": 29, "third": null, "third_percent": 0, "fourth": null, "fourth_percent": 0, "nitrogen": 31}, "nominal_atomic_percent": {"Al": 11.13, "N": 19.1, "O": 42.52, "Si": 27.24}, "method": "One cell of this glass, which learned potentials quenched from the melt and DFT then relaxed. One cell's values scatter about the glass's. Springs kept the hot anions from pairing. So fast a quench leaves more disorder than a real glass has, and the composition may really crystallise or unmix. VASP then calculated the cells in r²SCAN+rVV10 at one k-point, without spin. A cell counts as relaxed if no force is over 0.15 eV/Å. A learned potential proposes how the ions follow a strain or a field, and directions in which it slides are pinned. That can leave one cell's modulus a fifth too high. The moduli are Voigt's averages, an upper bound. Neighbours are counted within 1.32 times the cation's usual distance to its three nearest anions, and their means are over the cations. The mean bond length averages each kind of bond's median. The formation energy is from the elements' crystals and molecules, whose runs had their own cutoff and k-meshes, with no correction. The electrons' responses are plain r²SCAN's. The spectrum is of independent electrons on a finer mesh, with the empty bands raised by HSE06's shift. Tauc's line is fitted where α is 30,000 to 200,000 per cm, and no gap is given where it ends well below the cells' lowest transitions. The index is at 633 nm, from ε∞ in a finite field, with that spectrum's dispersion.", "check_against_measurements": {"summary": "Against measurements on dense films and bulk glasses of oxides and oxynitrides, this method's mean error, and its root-mean-square error in a change, were: density 1% low and 5% (45 cases); Young's modulus 18% low and 21% (29 cases); index 1% high and 3% (34 cases); dielectric constant κ 3% low and 37% (76 cases); Tauc gap 13% low and 23% (31 cases, and 1 with no value). Over amorphous materials of all sorts, they were 1% high and 2% for 50 bond lengths, and 1% high and 13% for 53 coordination numbers. No formation energy or thermal conductivity was compared.", "properties": {"density": {"bar": "met", "least_change_taken_as_resolved": "12%"}, "Young's modulus": {"bar": "missed, with an error in a change of 21% (23% among films), against a bar of 11% and 64% for predicting no change", "least_change_taken_as_resolved": "26%"}, "refractive index": {"bar": "missed, with an error in a change of 4.1% among films, against a bar of 3.5% and 19% for predicting no change", "least_change_taken_as_resolved": "7%"}, "dielectric constant κ": {"bar": "missed, with an error in a change of 37% (45% among films), against a bar of 15% and 90% for predicting no change", "least_change_taken_as_resolved": "45%"}, "Tauc gap": {"bar": "missed, with an error in a change of 23%, against a bar of 9% and 39% for predicting no change", "least_change_taken_as_resolved": "26%"}, "mean bond length": {"bar": "missed, with an error in a change of 2.7% among films, against a bar of 2% and 22% for predicting no change", "least_change_taken_as_resolved": "4%"}, "mean coordination number": {"bar": "missed, with an error in a change of 13% (15% among films), against a bar of 10% and 69% for predicting no change", "least_change_taken_as_resolved": "17%"}}}, "atoms_in_the_cell": {"Al": 11, "N": 19, "O": 42, "Si": 27}, "density_g_per_cm3": 2.773, "youngs_modulus_gpa": 130.554, "mean_coordination": 4.132, "mean_bond_length_angstrom": 1.718, "formation_energy_ev_per_atom": -2.324, "bulk_modulus_gpa": 95.631, "shear_modulus_gpa": 51.3, "failures": [], "structure_from_the_learned_potential": {"cubic_cell_side_angstrom": 10.622, "positions_angstrom": {"Al": [[7.377, 3.264, 1.959], [10.581, 6.875, 7.25], [8.541, 9.146, 2.529], [8.337, 3.035, 8.203], [2.59, 2.443, 10.201], [3.213, 4.918, 8.631], [1.636, 0.572, 5.045], [2.324, 7.939, 9.114], [5.8, 6.172, 1.136], [7.981, 4.902, 0.009], [1.382, 6.123, 5.016]], "N": [[9.959, 2.268, 7.816], [1.743, 1.29, 8.984], [7.7, 0.647, 0.101], [4.24, 6.98, 1.83], [10.618, 0.415, 0.657], [8.969, 2.88, 0.924], [6.44, 9.836, 6.614], [6.183, 4.333, 0.883], [6.99, 6.6, 10.218], [10.421, 9.055, 2.745], [2.658, 9.673, 5.055], [5.101, 8.611, 4.17], [1.082, 7.031, 1.073], [3.037, 6.417, 9.865], [1.285, 0.833, 3.212], [8.416, 5.557, 4.909], [8.109, 1.296, 5.588], [9.817, 5.222, 0.032], [9.044, 0.582, 2.599]], "O": [[8.995, 7.181, 2.632], [0.642, 7.006, 8.869], [8.517, 4.271, 7.007], [7.422, 9.93, 3.941], [5.196, 5.075, 8.954], [3.762, 3.672, 9.96], [8.219, 4.737, 2.408], [1.714, 3.914, 8.242], [8.915, 7.11, 7.232], [7.6, 8.898, 8.978], [2.397, 4.627, 4.332], [4.624, 3.386, 4.94], [7.326, 3.869, 9.332], [2.764, 1.748, 5.706], [2.817, 8.421, 7.54], [0.791, 7.812, 6.057], [5.562, 10.418, 9.067], [7.333, 7.725, 5.206], [6.542, 6.628, 2.809], [2.883, 7.001, 5.198], [2.759, 4.928, 1.613], [4.907, 0.61, 4.646], [2.571, 1.047, 0.69], [10.019, 3.071, 5.166], [5.433, 1.805, 6.723], [7.476, 8.772, 1.186], [0.202, 5.368, 6.191], [7.389, 1.427, 8.137], [3.081, 2.654, 2.635], [4.868, 5.797, 4.422], [5.533, 2.133, 9.913], [6.987, 2.113, 3.196], [3.591, 5.018, 6.828], [0.602, 3.811, 2.303], [0.848, 3.125, 10.412], [0.592, 6.393, 3.56], [0.105, 0.546, 5.814], [5.331, 7.834, 8.422], [3.722, 10.509, 2.606], [9.471, 7.875, 10.449], [1.86, 9.335, 10.046], [6.622, 6.099, 7.173]], "Si": [[7.883, 8.141, 10.393], [6.494, 9.07, 5.069], [9.473, 4.482, 5.738], [4.946, 7.058, 3.407], [6.796, 0.926, 6.66], [0.123, 7.445, 2.483], [2.788, 6.416, 0.93], [6.094, 6.407, 8.667], [0.799, 2.634, 8.579], [1.369, 0.204, 10.247], [2.376, 8.322, 6.012], [5.518, 3.749, 10.006], [6.579, 0.947, 9.632], [0.077, 0.035, 2.384], [6.185, 9.199, 8.222], [10.601, 6.714, 10.396], [7.912, 0.978, 3.849], [3.902, 4.8, 5.274], [2.16, 4.007, 2.767], [9.752, 1.744, 6.153], [10.4, 3.814, 0.862], [9.034, 1.166, 0.854], [7.83, 6.544, 6.211], [4.338, 1.905, 5.512], [2.679, 1.098, 2.341], [8.058, 6.021, 3.316], [4.019, 9.938, 4.108]]}}, "structure_relaxed_by_dft": {"cubic_cell_side_angstrom": 10.608, "positions_angstrom": {"Al": [[7.339, 3.272, 1.972], [10.572, 6.866, 7.233], [8.544, 9.131, 2.539], [8.308, 3.043, 8.19], [2.576, 2.439, 10.169], [3.212, 4.917, 8.625], [1.632, 0.586, 5.03], [2.33, 7.923, 9.091], [5.774, 6.162, 1.136], [7.974, 4.873, 0.052], [1.39, 6.127, 5.004]], "N": [[9.93, 2.261, 7.807], [1.731, 1.279, 8.961], [7.685, 0.631, 0.101], [4.223, 6.985, 1.836], [10.601, 0.421, 0.656], [8.937, 2.886, 0.928], [6.434, 9.815, 6.608], [6.148, 4.324, 0.899], [6.973, 6.588, 10.213], [10.429, 9.048, 2.754], [2.66, 9.677, 5.032], [5.102, 8.609, 4.167], [1.078, 7.034, 1.069], [3.042, 6.411, 9.855], [1.296, 0.852, 3.2], [8.399, 5.526, 4.887], [8.088, 1.296, 5.588], [9.807, 5.219, 0.037], [9.037, 0.585, 2.603]], "O": [[8.977, 7.197, 2.651], [0.652, 6.993, 8.85], [8.527, 4.287, 7.006], [7.431, 9.908, 3.95], [5.181, 5.055, 8.944], [3.746, 3.669, 9.964], [8.201, 4.764, 2.359], [1.732, 3.89, 8.234], [8.907, 7.093, 7.208], [7.586, 8.877, 8.966], [2.404, 4.625, 4.327], [4.632, 3.393, 4.964], [7.312, 3.867, 9.334], [2.753, 1.762, 5.698], [2.833, 8.392, 7.514], [0.815, 7.782, 6.034], [5.545, 10.396, 9.055], [7.316, 7.687, 5.196], [6.522, 6.623, 2.805], [2.9, 7.02, 5.119], [2.746, 4.933, 1.609], [4.914, 0.627, 4.646], [2.566, 1.045, 0.679], [10.006, 3.051, 5.15], [5.408, 1.793, 6.746], [7.473, 8.766, 1.199], [0.216, 5.356, 6.176], [7.376, 1.425, 8.136], [3.104, 2.661, 2.625], [4.89, 5.785, 4.426], [5.507, 2.123, 9.896], [6.971, 2.104, 3.192], [3.565, 5.054, 6.822], [0.606, 3.791, 2.301], [0.83, 3.112, 10.388], [0.577, 6.367, 3.553], [0.103, 0.536, 5.802], [5.321, 7.81, 8.404], [3.737, 10.508, 2.592], [9.455, 7.864, 10.424], [1.859, 9.315, 10.024], [6.608, 6.062, 7.167]], "Si": [[7.865, 8.129, 10.388], [6.494, 9.044, 5.067], [9.474, 4.47, 5.719], [4.926, 7.057, 3.414], [6.778, 0.92, 6.661], [0.125, 7.439, 2.486], [2.783, 6.424, 0.928], [6.087, 6.385, 8.662], [0.79, 2.621, 8.554], [1.362, 0.198, 10.224], [2.396, 8.322, 5.981], [5.499, 3.738, 10.009], [6.562, 0.942, 9.622], [0.087, 0.041, 2.383], [6.172, 9.177, 8.21], [10.589, 6.707, 10.38], [7.903, 0.975, 3.85], [3.901, 4.808, 5.275], [2.164, 4.003, 2.76], [9.732, 1.73, 6.15], [10.379, 3.805, 0.86], [9.01, 1.166, 0.854], [7.816, 6.503, 6.203], [4.332, 1.91, 5.522], [2.691, 1.109, 2.327], [8.034, 6.026, 3.306], [4.029, 9.939, 4.096]]}}, "run_times": ["melt and quench on the learned potential PET-MAD-S 1.6 (with VASP's single points, to correct its pressure), 6 runs (99 atoms): 6,253 to 10,341 s each on 4 vCPUs (AMD EPYC).", "r²SCAN+rVV10 relaxation in VASP, 6 runs (99 atoms): 274 to 391 s each on 16 vCPUs (AMD EPYC).", "r²SCAN response to a field in VASP, 4 runs (99 atoms): 786 to 1,030 s each on 16 vCPUs (AMD EPYC).", "r²SCAN+rVV10 force constants in VASP, 4 runs (99 atoms): 491 to 570 s each on 16 vCPUs (AMD EPYC).", "r²SCAN+rVV10 elastic constants in VASP, 6 runs (99 atoms): 644 to 953 s each on 16 vCPUs (AMD EPYC, Intel Xeon).", "HSE06 levels in VASP, 4 runs (99 atoms): 134 to 165 s each on 16 vCPUs (AMD EPYC, Intel Xeon).", "r²SCAN optical spectrum in VASP, 4 runs (99 atoms): 348 to 427 s each on 16 vCPUs (AMD EPYC, Intel Xeon)."]}